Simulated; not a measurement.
{"formula": "MgMnTiS4", "space_group": "Imma", "property": "electric field gradients and quadrupole couplings", "method": {"name": "r²SCAN", "program": "dft", "known_error": "In our tests on 74 crystals, none a known magnet or with a U, 83 quadrupole couplings lay typically 10% from the measured ones, but small ones can be far off, and in four salts with nearly degenerate d orbitals Fe's Mössbauer splittings were mostly 1.6 to 3 times too large."}, "notes": ["The gradients are for atoms at rest. Vzz is the tensor's principal value of largest size. A coupling is the size of eQVzz/h, for the isotope's tabulated quadrupole moment Q (Stone, IAEA, INDC(NDS)-0833, 2021). A site's number counts its element's sites in the structure's order.", "The gradients are those of the magnetic state, whose order, uneven filling of the orbitals or slight distortion can give a site a gradient or an asymmetry that the structure's symmetry forbids. Where it makes a site's atoms differ, the largest is given. An NQR line leaves out the hyperfine field of that order, which would split it.", "The remaining notes are on the crystal's structure and ground state.", "Without a U, r²SCAN can turn an insulating sulfide or selenide with moments into a metal, as r²SCAN did GaV₄S₈ in our tests, though most such metals had no gap in HSE06 either.", "r²SCAN can give a metal moments that are too large, or that the real one lacks, and can choose the wrong order."], "caution": "Some of these results are doubtful; see the notes after them.", "values": {"sites": {"Mg": {"Vzz_1e21_V_per_m2": 0.33, "asymmetry": 0.84, "isotope": "25Mg", "quadrupole_coupling_size_MHz": 1.58, "highest_NQR_line_MHz": 0.43}, "Mn": {"Vzz_1e21_V_per_m2": 2.54, "asymmetry": 0.29, "Vzz_axis": "at 86° to its shortest bond (to S)", "isotope": "55Mn", "quadrupole_coupling_size_MHz": 20.3, "highest_NQR_line_MHz": 5.98}, "Ti": {"Vzz_1e21_V_per_m2": 1.19, "asymmetry": 0.6, "isotope": "49Ti", "quadrupole_coupling_size_MHz": 7.08, "highest_NQR_line_MHz": 1.46}, "S1": {"Vzz_1e21_V_per_m2": -1.4, "asymmetry": 0.19, "isotope": "33S", "quadrupole_coupling_size_MHz": 2.36, "highest_NQR_line_MHz": 1.18}, "S2": {"Vzz_1e21_V_per_m2": 0.63, "asymmetry": 0.33, "isotope": "33S", "quadrupole_coupling_size_MHz": 1.05, "highest_NQR_line_MHz": 0.535}}}, "structure": {"cell": {"a": 7.204, "b": 7.275, "c": 10.691}, "sites": [["Mg", "4e", 0, 0.25, 0.6147], ["Mn", "4a", 0, 0, 0], ["Ti", "4c", 0.25, 0.25, 0.25], ["S", "8h", 0, 0.0188, 0.247], ["S", "8i", 0.2317, 0.25, 0.0208]], "relaxed_in": "r²SCAN", "starting_structure": "a calculated one from the Materials Project"}, "ground_state": {"method": "r²SCAN", "program": "dft", "energy_above_hull_meV_per_atom": 67, "magnetic_order": "ferromagnetic", "kind_of_order_is_decided_in_this_method": false}, "notes_on_the_results": {"notes": ["By Löwdin's projections, Mn's d orbitals hold 5.32 electrons, and dxy + dx²−y² − (dxz + dyz)/2 − dz² is −0.02, with z along the axis of Vzz. These counts move charge from anions to cations, so they compare only between sites with like neighbours, and to about 0.03 electron. A positive imbalance makes Vzz more positive, but uneven p orbitals, which aren't counted, often outweigh it.", "At Mg, Ti, S1 and S2, a coarser mesh of k-points may change the gradient by up to a quarter, or by 0.04 × 10²¹ V/m² where it is small.", "Where the asymmetry is near 1, Vzz's sign and axis say little.", "The remaining notes are on the crystal's structure and ground state.", "The magnetic order is undecided, since the lowest states are too close to rank with confidence."]}, "run_times": {"this_property": ["r²SCAN single point with electric field gradients, 2 runs (14 atoms, spin-polarised): 25 s (300 k-points) and 56 s (9×9×9 k-mesh) on 16 vCPUs (AMD EPYC).", "r²SCAN single point (14 atoms, 384 k-points, spin-polarised): 40 s on 16 vCPUs (AMD EPYC).", "Together these used 32 vCPU-minutes."]}}